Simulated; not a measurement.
{"formula": "Na2Be4(B2O5)(BO3)2", "space_group": "P1", "property": "relaxed structure and ground state", "method": {"name": "RPBE", "program": "dft", "in_general": "The crystal is relaxed with density functional theory in a plane-wave PAW code, using RPBE, a GGA functional, with spin. DFT starts from a learned potential's guess (PET-MAD or PET-OMat) where that lies near the starting structure, and from the starting structure too where the guess goes far. A few collinear magnetic orders are tried wherever a moment survives, and the relaxation keeps the starting symmetry unless such an order lowers it. All this is at 0 K, for perfectly ordered crystals, without zero-point energy, spin–orbit coupling, a Hubbard U or long-range dispersion forces."}, "values": {"volume_Å3_per_atom": 10.22, "density_g_per_cm3": 2.33, "formation_energy_eV_per_atom": -2.374, "band_gap_eV": 5.1, "least_direct_gap_eV": 5.1, "magnetic_order": "none"}, "structure": {"cell": {"a": 8.978, "b": 13.115, "c": 15.525, "alpha": 89.98, "beta": 89.97, "gamma": 69.93}, "sites": [["Na", "1a", 0, 0, 0], ["Na", "1a", -0.0033, 0.5097, 0.6579], ["Na", "1a", 0.0186, 0.4454, 0.1967], ["Na", "1a", 0.0242, 0.9561, 0.5297], ["Na", "1a", 0.1122, 0.5408, 0.9], ["Na", "1a", 0.1157, 0.9874, 0.7589], ["Na", "1a", 0.1183, 0.4742, 0.4309], ["Na", "1a", 0.1719, 0.9208, 0.2906], ["Na", "1a", 0.474, 0.031, 0.7885], ["Na", "1a", 0.5167, 0.4934, 0.9346], ["Na", "1a", 0.522, 0.9662, 0.2547], ["Na", "1a", 0.5222, 0.427, 0.4027], ["Na", "1a", 0.6188, 0.0139, 0.0363], ["Na", "1a", 0.6222, 0.5085, 0.6919], ["Na", "1a", 0.6351, 0.9768, 0.51], ["Na", "1a", 0.654, 0.4427, 0.1551], ["Be", "1a", 0.0295, 0.7947, 0.8835], ["Be", "1a", 0.0305, 0.2717, 0.0558], ["Be", "1a", 0.0372, 0.2778, 0.5484], ["Be", "1a", 0.0511, 0.7539, 0.3881], ["Be", "1a", 0.0954, 0.1905, 0.8854], ["Be", "1a", 0.1011, 0.6895, 0.0516], ["Be", "1a", 0.1033, 0.1612, 0.3916], ["Be", "1a", 0.1076, 0.6673, 0.5564], ["Be", "1a", 0.2883, 0.2986, 0.8018], ["Be", "1a", 0.2981, 0.7834, 0.633], ["Be", "1a", 0.3043, 0.264, 0.3043], ["Be", "1a", 0.3093, 0.7778, 0.1399], ["Be", "1a", 0.3271, 0.1861, 0.6396], ["Be", "1a", 0.3282, 0.7006, 0.8041], ["Be", "1a", 0.3292, 0.1824, 0.133], ["Be", "1a", 0.3475, 0.6629, 0.299], ["Be", "1a", 0.5284, 0.2847, 0.0576], ["Be", "1a", 0.534, 0.7907, 0.8914], ["Be", "1a", 0.5385, 0.2639, 0.5524], ["Be", "1a", 0.5427, 0.7631, 0.3856], ["Be", "1a", 0.5898, 0.1939, 0.8904], ["Be", "1a", 0.603, 0.6756, 0.0485], ["Be", "1a", 0.6059, 0.682, 0.5557], ["Be", "1a", 0.6118, 0.1582, 0.3841], ["Be", "1a", 0.7896, 0.2967, 0.8068], ["Be", "1a", 0.8025, 0.7722, 0.1421], ["Be", "1a", 0.8028, 0.7893, 0.6347], ["Be", "1a", 0.8087, 0.2649, 0.3025], ["Be", "1a", 0.8242, 0.6991, 0.802], ["Be", "1a", 0.829, 0.1749, 0.1355], ["Be", "1a", 0.8306, 0.1923, 0.6427], ["Be", "1a", 0.8447, 0.6659, 0.3078], ["B", "1a", 0.0589, 0.2409, 0.7203], ["B", "1a", 0.0676, 0.7303, 0.7201], ["B", "1a", 0.0723, 0.2063, 0.2215], ["B", "1a", 0.0757, 0.7173, 0.22], ["B", "1a", 0.3012, 0.2488, 0.9702], ["B", "1a", 0.3046, 0.487, 0.0886], ["B", "1a", 0.3082, 0.7491, 0.9713], ["B", "1a", 0.3107, 0.9883, 0.9308], ["B", "1a", 0.3115, 0.4685, 0.2584], ["B", "1a", 0.3177, 0.9775, 0.1021], ["B", "1a", 0.327, 0.9829, 0.6016], ["B", "1a", 0.3229, 0.2156, 0.47], ["B", "1a", 0.3255, 0.7174, 0.4704], ["B", "1a", 0.3355, 0.9652, 0.4307], ["B", "1a", 0.3342, 0.4923, 0.7607], ["B", "1a", 0.3397, 0.468, 0.5885], ["B", "1a", 0.5623, 0.7451, 0.72], ["B", "1a", 0.5627, 0.2344, 0.7221], ["B", "1a", 0.5689, 0.2153, 0.22], ["B", "1a", 0.5813, 0.7042, 0.219], ["B", "1a", 0.7982, -0.0053, 0.8483], ["B", "1a", 0.8058, 0.2418, 0.9711], ["B", "1a", 0.8124, 0.743, 0.9711], ["B", "1a", 0.8119, 0.4785, 0.5132], ["B", "1a", 0.8142, 0.2263, 0.4705], ["B", "1a", 0.8145, 0.9898, 0.6786], ["B", "1a", 0.814, 0.4665, 0.3452], ["B", "1a", 0.8194, 0.7281, 0.4701], ["B", "1a", 0.8291, 0.9732, 0.1786], ["B", "1a", 0.8343, 0.4924, 0.8424], ["B", "1a", 0.8372, 0.4756, 0.0118], ["B", "1a", 0.8542, 0.9606, 0.3492], ["O", "1a", -0.0001, 0.7167, 0.1426], ["O", "1a", 0.0038, 0.1922, 0.2984], ["O", "1a", 0.0058, 0.7031, 0.2971], ["O", "1a", 0.1896, 0.0323, 0.4037], ["O", "1a", 0.1974, 0.5385, 0.5586], ["O", "1a", 0.2057, 0.2544, 0.7196], ["O", "1a", 0.2085, 0.5633, 0.034], ["O", "1a", 0.2087, 0.7515, 0.7194], ["O", "1a", 0.2061, 0.0632, 0.8775], ["O", "1a", 0.2136, 0.2284, 0.2203], ["O", "1a", 0.2194, 0.2625, 0.8932], ["O", "1a", 0.2252, 0.2443, 0.0473], ["O", "1a", 0.221, 0.7341, 0.222], ["O", "1a", 0.2267, 0.7591, 0.8935], ["O", "1a", 0.2273, 0.759, 0.0487], ["O", "1a", 0.2374, 0.7338, 0.5463], ["O", "1a", 0.2376, 0.2325, 0.5464], ["O", "1a", 0.25, 0.4809, 0.1737], ["O", "1a", 0.2405, 0.2236, 0.3931], ["O", "1a", 0.2515, 0.9138, 0.6299], ["O", "1a", 0.2601, 0.4264, 0.7955], ["O", "1a", 0.2618, 0.9802, 0.0165], ["O", "1a", 0.2506, 0.7114, 0.3932], ["O", "1a", 0.2826, 0.392, 0.3105], ["O", "1a", 0.2997, 0.9019, 0.1579], ["O", "1a", 0.3545, 0.0585, 0.6539], ["O", "1a", 0.3682, 0.57, 0.8093], ["O", "1a", 0.3866, 0.052, 0.1271], ["O", "1a", 0.3856, 0.9727, 0.516], ["O", "1a", 0.387, 0.4788, 0.6742], ["O", "1a", 0.3902, 0.5342, 0.2884], ["O", "1a", 0.4393, 0.8918, 0.376], ["O", "1a", 0.4409, 0.3904, 0.5368], ["O", "1a", 0.4505, 0.4148, 0.0634], ["O", "1a", 0.4619, 0.2357, 0.972], ["O", "1a", 0.4543, 0.9202, 0.9017], ["O", "1a", 0.471, 0.7262, 0.9691], ["O", "1a", 0.4839, 0.7445, 0.797], ["O", "1a", 0.4872, 0.2265, 0.7992], ["O", "1a", 0.4831, 0.7099, 0.4713], ["O", "1a", 0.4883, 0.221, 0.1431], ["O", "1a", 0.4867, 0.1932, 0.4708], ["O", "1a", 0.4943, 0.2176, 0.6455], ["O", "1a", 0.496, 0.7239, 0.644], ["O", "1a", 0.502, 0.1948, 0.2956], ["O", "1a", 0.5051, 0.7005, 0.1419], ["O", "1a", 0.5064, 0.7008, 0.2967], ["O", "1a", 0.691, 0.5467, 0.0356], ["O", "1a", 0.6933, 0.0656, 0.9037], ["O", "1a", 0.7031, 0.257, 0.7216], ["O", "1a", 0.7069, 0.7618, 0.7195], ["O", "1a", 0.7145, 0.2308, 0.2199], ["O", "1a", 0.7185, 0.2608, 0.8957], ["O", "1a", 0.7159, 0.0306, 0.3838], ["O", "1a", 0.7204, 0.5566, 0.5682], ["O", "1a", 0.7283, 0.2445, 0.049], ["O", "1a", 0.7313, 0.7538, 0.5456], ["O", "1a", 0.7317, 0.2341, 0.3928], ["O", "1a", 0.7319, 0.7491, 0.8938], ["O", "1a", 0.735, 0.23, 0.5476], ["O", "1a", 0.7354, 0.7419, 0.0482], ["O", "1a", 0.7318, 0.712, 0.2201], ["O", "1a", 0.7486, -0.0042, 0.762], ["O", "1a", 0.7404, 0.732, 0.3928], ["O", "1a", 0.7511, 0.9031, 0.156], ["O", "1a", 0.7532, 0.4702, 0.4297], ["O", "1a", 0.7578, 0.4257, 0.8113], ["O", "1a", 0.7894, 0.3924, 0.2892], ["O", "1a", 0.8028, 0.9117, 0.6231], ["O", "1a", 0.8447, 0.0492, 0.1214], ["O", "1a", 0.8623, 0.5696, 0.7913], ["O", "1a", 0.8878, 0.0616, 0.6542], ["O", "1a", 0.8949, 0.4808, 0.9277], ["O", "1a", 0.8932, 0.5352, 0.3208], ["O", "1a", 0.8932, 0.9694, 0.2617], ["O", "1a", 0.9273, 0.3987, 0.0685], ["O", "1a", 0.9444, 0.9245, 0.8743], ["O", "1a", 0.9592, 0.4082, 0.5372], ["O", "1a", 0.97, 0.7382, 0.9695], ["O", "1a", 0.9691, 0.2183, 0.9705], ["O", "1a", 0.9736, 0.2137, 0.4709], ["O", "1a", 0.9666, 0.8842, 0.3976], ["O", "1a", 0.9825, 0.2382, 0.6433], ["O", "1a", 0.9868, 0.2292, 0.7972], ["O", "1a", 0.9842, 0.6979, 0.4707], ["O", "1a", 0.9919, 0.7292, 0.7979], ["O", "1a", 0.9986, 0.7098, 0.645], ["O", "1a", 0.9967, 0.204, 0.1437]], "relaxed_in": "RPBE", "starting_structure": "a measured one from the Crystallography Open Database", "before_relaxation": {"space_group": "P1", "cell": {"a": 8.844, "b": 12.735, "c": 15.25, "alpha": 89.93, "beta": 89.99, "gamma": 69.72}, "sites": [["Na", "1a", 0, 0, 0], ["Na", "1a", 0.0025, 0.5098, 0.6592], ["Na", "1a", 0.0174, 0.4469, 0.1992], ["Na", "1a", 0.0224, 0.9625, 0.5289], ["Na", "1a", 0.1113, 0.5504, 0.8976], ["Na", "1a", 0.1203, 0.9934, 0.7582], ["Na", "1a", 0.124, 0.4772, 0.4324], ["Na", "1a", 0.1764, 0.9208, 0.2933], ["Na", "1a", 0.472, 0.0388, 0.7917], ["Na", "1a", 0.5167, 0.4963, 0.934], ["Na", "1a", 0.5195, 0.9737, 0.256], ["Na", "1a", 0.5231, 0.4264, 0.3996], ["Na", "1a", 0.6191, 0.0129, 0.0351], ["Na", "1a", 0.6266, 0.5157, 0.694], ["Na", "1a", 0.6404, 0.9753, 0.5073], ["Na", "1a", 0.6527, 0.4481, 0.1559], ["Be", "1a", 0.0294, 0.8028, 0.8827], ["Be", "1a", 0.0321, 0.2748, 0.0568], ["Be", "1a", 0.0405, 0.2827, 0.5473], ["Be", "1a", 0.0571, 0.751, 0.3886], ["Be", "1a", 0.0942, 0.1981, 0.8851], ["Be", "1a", 0.1, 0.6957, 0.051], ["Be", "1a", 0.1042, 0.1602, 0.3929], ["Be", "1a", 0.1083, 0.6684, 0.5578], ["Be", "1a", 0.2859, 0.3081, 0.802], ["Be", "1a", 0.2971, 0.7875, 0.6321], ["Be", "1a", 0.3056, 0.2641, 0.3047], ["Be", "1a", 0.3092, 0.7814, 0.1414], ["Be", "1a", 0.3294, 0.1906, 0.6412], ["Be", "1a", 0.3289, 0.7095, 0.8042], ["Be", "1a", 0.3299, 0.1873, 0.1324], ["Be", "1a", 0.3536, 0.662, 0.2982], ["Be", "1a", 0.5298, 0.2902, 0.0581], ["Be", "1a", 0.5354, 0.7984, 0.8928], ["Be", "1a", 0.5425, 0.2648, 0.5514], ["Be", "1a", 0.5459, 0.7662, 0.3854], ["Be", "1a", 0.5873, 0.201, 0.8906], ["Be", "1a", 0.6022, 0.6788, 0.0479], ["Be", "1a", 0.6065, 0.6871, 0.557], ["Be", "1a", 0.6148, 0.1574, 0.3841], ["Be", "1a", 0.7879, 0.3041, 0.8077], ["Be", "1a", 0.8017, 0.7743, 0.1429], ["Be", "1a", 0.8032, 0.7953, 0.6339], ["Be", "1a", 0.8116, 0.2641, 0.302], ["Be", "1a", 0.8241, 0.706, 0.8007], ["Be", "1a", 0.8313, 0.1758, 0.1346], ["Be", "1a", 0.8325, 0.1986, 0.643], ["Be", "1a", 0.8495, 0.6652, 0.3087], ["B", "1a", 0.0581, 0.2491, 0.7201], ["B", "1a", 0.0668, 0.736, 0.7201], ["B", "1a", 0.0751, 0.2052, 0.2217], ["B", "1a", 0.0776, 0.719, 0.2201], ["B", "1a", 0.2983, 0.2576, 0.9704], ["B", "1a", 0.3018, 0.4925, 0.0885], ["B", "1a", 0.3069, 0.7564, 0.9718], ["B", "1a", 0.3118, 0.9954, 0.9335], ["B", "1a", 0.3141, 0.4692, 0.2566], ["B", "1a", 0.3169, 0.982, 0.1032], ["B", "1a", 0.3259, 0.9886, 0.6025], ["B", "1a", 0.3265, 0.2142, 0.4708], ["B", "1a", 0.3291, 0.7163, 0.4704], ["B", "1a", 0.3363, 0.9676, 0.4331], ["B", "1a", 0.3386, 0.4991, 0.7599], ["B", "1a", 0.3451, 0.4696, 0.5889], ["B", "1a", 0.56, 0.7553, 0.7199], ["B", "1a", 0.5625, 0.241, 0.722], ["B", "1a", 0.5708, 0.2164, 0.22], ["B", "1a", 0.585, 0.7037, 0.2192], ["B", "1a", 0.7959, 0.003, 0.8471], ["B", "1a", 0.8056, 0.2468, 0.9714], ["B", "1a", 0.8122, 0.749, 0.9709], ["B", "1a", 0.8126, 0.482, 0.5125], ["B", "1a", 0.8151, 0.2298, 0.4704], ["B", "1a", 0.8161, 0.9964, 0.678], ["B", "1a", 0.8167, 0.4661, 0.3471], ["B", "1a", 0.8209, 0.7303, 0.4698], ["B", "1a", 0.83, 0.973, 0.179], ["B", "1a", 0.8353, 0.499, 0.8435], ["B", "1a", 0.8389, 0.4804, 0.0116], ["B", "1a", 0.8614, 0.9582, 0.3486], ["O", "1a", 0, 0.7215, 0.1423], ["O", "1a", 0.0072, 0.1879, 0.2985], ["O", "1a", 0.0105, 0.701, 0.2976], ["O", "1a", 0.1843, 0.0297, 0.4107], ["O", "1a", 0.1979, 0.5389, 0.5634], ["O", "1a", 0.2043, 0.2634, 0.7195], ["O", "1a", 0.2068, 0.5687, 0.0318], ["O", "1a", 0.2081, 0.7584, 0.719], ["O", "1a", 0.2094, 0.0693, 0.8768], ["O", "1a", 0.2144, 0.2308, 0.2205], ["O", "1a", 0.2153, 0.273, 0.893], ["O", "1a", 0.2244, 0.2505, 0.0481], ["O", "1a", 0.2242, 0.735, 0.2226], ["O", "1a", 0.2254, 0.768, 0.8933], ["O", "1a", 0.2256, 0.7662, 0.0497], ["O", "1a", 0.2391, 0.735, 0.5465], ["O", "1a", 0.2398, 0.2351, 0.5467], ["O", "1a", 0.2416, 0.4859, 0.1728], ["O", "1a", 0.2447, 0.2201, 0.3927], ["O", "1a", 0.2468, 0.9201, 0.6258], ["O", "1a", 0.2545, 0.4376, 0.7924], ["O", "1a", 0.2555, 0.9848, 0.0178], ["O", "1a", 0.2571, 0.7049, 0.3931], ["O", "1a", 0.285, 0.3937, 0.311], ["O", "1a", 0.2996, 0.9064, 0.1613], ["O", "1a", 0.3532, 0.0625, 0.658], ["O", "1a", 0.3751, 0.5769, 0.8082], ["O", "1a", 0.3909, 0.0552, 0.1254], ["O", "1a", 0.3922, 0.9803, 0.5174], ["O", "1a", 0.4007, 0.4792, 0.6742], ["O", "1a", 0.4037, 0.5311, 0.2819], ["O", "1a", 0.4402, 0.8964, 0.3763], ["O", "1a", 0.4438, 0.3934, 0.5339], ["O", "1a", 0.452, 0.4222, 0.0659], ["O", "1a", 0.46, 0.2443, 0.972], ["O", "1a", 0.4625, 0.9301, 0.9092], ["O", "1a", 0.4704, 0.7326, 0.9692], ["O", "1a", 0.4804, 0.7574, 0.7976], ["O", "1a", 0.4844, 0.235, 0.7996], ["O", "1a", 0.4855, 0.713, 0.4713], ["O", "1a", 0.4882, 0.2256, 0.1429], ["O", "1a", 0.4914, 0.1917, 0.4707], ["O", "1a", 0.4961, 0.2211, 0.645], ["O", "1a", 0.4957, 0.7302, 0.6441], ["O", "1a", 0.5042, 0.1928, 0.2956], ["O", "1a", 0.5056, 0.7025, 0.1416], ["O", "1a", 0.51, 0.7018, 0.2974], ["O", "1a", 0.6881, 0.5491, 0.0326], ["O", "1a", 0.69, 0.071, 0.9044], ["O", "1a", 0.7025, 0.2645, 0.7218], ["O", "1a", 0.7059, 0.7716, 0.7191], ["O", "1a", 0.7174, 0.2304, 0.22], ["O", "1a", 0.7169, 0.267, 0.8955], ["O", "1a", 0.72, 0.0286, 0.382], ["O", "1a", 0.722, 0.5607, 0.5693], ["O", "1a", 0.7288, 0.2491, 0.05], ["O", "1a", 0.7309, 0.7604, 0.5451], ["O", "1a", 0.7321, 0.2351, 0.3921], ["O", "1a", 0.7324, 0.755, 0.8931], ["O", "1a", 0.7364, 0.2334, 0.5482], ["O", "1a", 0.7355, 0.7455, 0.0484], ["O", "1a", 0.7384, 0.7074, 0.2192], ["O", "1a", 0.7413, 0.0055, 0.7604], ["O", "1a", 0.7425, 0.7351, 0.3914], ["O", "1a", 0.745, 0.9058, 0.1601], ["O", "1a", 0.7489, 0.4701, 0.4306], ["O", "1a", 0.753, 0.4337, 0.8154], ["O", "1a", 0.7941, 0.3926, 0.2882], ["O", "1a", 0.806, 0.9188, 0.6212], ["O", "1a", 0.8453, 0.0487, 0.1197], ["O", "1a", 0.8631, 0.5754, 0.7892], ["O", "1a", 0.8957, 0.0671, 0.6572], ["O", "1a", 0.9011, 0.4884, 0.9285], ["O", "1a", 0.9014, 0.5335, 0.3259], ["O", "1a", 0.903, 0.9671, 0.2608], ["O", "1a", 0.9279, 0.4038, 0.0701], ["O", "1a", 0.9465, 0.9344, 0.8699], ["O", "1a", 0.9655, 0.4145, 0.534], ["O", "1a", 0.9684, 0.7486, 0.9699], ["O", "1a", 0.9691, 0.2234, 0.9701], ["O", "1a", 0.9747, 0.2181, 0.4702], ["O", "1a", 0.9746, 0.883, 0.3982], ["O", "1a", 0.9812, 0.247, 0.6426], ["O", "1a", 0.9853, 0.236, 0.7972], ["O", "1a", 0.9874, 0.6957, 0.471], ["O", "1a", 0.9923, 0.7348, 0.799], ["O", "1a", 0.9978, 0.714, 0.645], ["O", "1a", 0.9995, 0.2037, 0.1427]]}}, "measured": ["The calculation began from the structure of COD 4121298 (Journal of the American Chemical Society, 2013, doi:10.1021/ja410543w)."], "notes_on_the_results": {"notes": ["Relaxed Na₂Be₄(B₂O₅)(BO₃)₂: space group P1, 168 atoms in the primitive cell, 10.22 Å³ per atom, 2.33 g/cm³", "Neighbours: Na1 has 7 O (3 at 2.29 to 2.32 and 4 at 2.82 to 3.21 Å) and 2 Be at 3.10 and 3.18 Å [2 more O at 3.38 to 3.48 Å]. Na2 has 6 O (5 at 2.39 to 2.73 and 1 at 3.09 Å) and 1 Be at 3.03 Å [2 more O at 3.37 to 3.40 Å]. Na3 has 6 O (3 at 2.31 to 2.34 and 3 at 2.79 to 2.85 Å) [1 more O at 3.34 Å]. Na4 has 6 O at 2.39 to 2.90 Å [2 more O at 3.33 to 3.38 Å]. Na5 has 7 O (3 at 2.30 to 2.38 and 4 at 2.69 to 2.83 Å) [2 more O at 3.36 to 3.44 Å]. Na6 and Na7 have 7 O at 2.36 to 3.18 Å [1 more O at 3.26 to 3.30 Å]. Na8 has 6 O at 2.33 to 2.65 Å [1 more O at 3.04 Å]. Na9 and Na12 have 6 O at 2.31 to 2.88 Å [more O from 3.27 Å]. Na10 has 7 O (3 at 2.38 to 2.48 and 4 at 2.80 to 3.03 Å) [1 more O at 3.34 Å]. Na11 has 6 O (3 at 2.36 to 2.47 and 3 at 2.85 to 3.01 Å) [2 more O at 3.26 to 3.35 Å]. Na13 has 7 O (4 at 2.34 to 2.59 and 3 at 2.94 to 3.05 Å) [2 more O at 3.36 to 3.40 Å]. Na14 has 7 O (3 at 2.28 to 2.29 and 4 at 2.76 to 3.16 Å) and 1 Be at 3.07 Å [1 more O at 3.34 Å]. Na15 has 5 O (3 at 2.26 to 2.28 and 2 at 2.76 to 2.81 Å) [1 more O at 3.16 Å]. Na16 has 8 O at 2.39 to 3.19 Å and 1 Be at 3.08 Å [2 more O at 3.50 to 3.56 Å]. Be1 to Be32 have 4 O at 1.60 to 1.73 Å [BeO₄ tetrahedron, angles 104 to 118°]. B1 to B32 have 3 O at 1.37 to 1.42 Å. O1 to O3, O6, O11, O12, O14, O17, O23, O38, O40, O43, O47, O51, O59 to O62, O64, O81, O83 and O88 have 1 B at 1.38 to 1.40 Å and 2 Be at 1.65 to 1.71 Å. O4, O7, O21, O25, O26, O31, O36, O54 and O67 have 1 B at 1.37 Å, 1 Be at 1.61 to 1.63 Å and 2 Na (1 at 2.28 to 2.33 and 1 at 2.80 to 3.09 Å). O5, O20, O28, O34, O48, O65, O72, O74, O78 and O82 have 1 B at 1.37 to 1.38 Å, 1 Be at 1.60 to 1.63 Å and 2 Na at 2.34 to 2.64 Å. O8, O10, O16, O19, O35, O37, O41, O45, O52, O53, O56, O80 and O84 to O86 have 1 B at 1.38 to 1.40 Å, 2 Be at 1.65 to 1.70 Å and 1 Na at 2.81 to 3.14 Å. O9, O24, O27, O49, O68 and O71 have 1 B at 1.37 to 1.38 Å, 1 Be at 1.62 to 1.63 Å and 3 Na (1 at 2.34 to 2.40 and 2 at 2.68 to 2.99 Å). O13, O39, O42, O44, O57, O58, O79 and O87 have 1 B at 1.39 to 1.40 Å, 2 Be at 1.66 to 1.73 Å and 1 Na at 2.57 to 2.81 Å. O15, O46 and O50 have 1 B at 1.39 Å, 2 Be at 1.65 to 1.70 Å and 1 Na at 3.16 to 3.21 Å. O18, O22, O29, O30, O63, O66, O73 and O75 have 2 B at 1.41 to 1.42 Å (134 to 144° apart) and 1 Na at 2.26 to 2.40 Å. O32, O55, O69, O70, O76 and O77 have 1 B at 1.37 to 1.38 Å, 1 Be at 1.62 to 1.63 Å and 2 Na (1 at 2.28 to 2.36 and 1 at 2.59 to 2.73 Å). O33 has 1 B at 1.37 Å, 1 Be at 1.61 Å and 1 Na at 2.31 Å. The shortest Be–Be distance is 2.79 Å, Na–B 2.80 Å, Na–Be 2.99 Å and Na–Na 3.35 Å.", "DFT ends in this structure both from the starting structure and from a learned potential's guess.", "Formation energy: −2.374 eV per atom, from bcc Na (space group Im-3m), hcp Be (space group P6_3/mmc), α-rhombohedral B (space group R-3m) and O₂ molecules.", "Magnetism: no moments survive from a start with parallel spins.", "Band gap (RPBE): 5.10 eV, direct, at Γ."]}, "run_times": {"this_calculation": ["The learned potential PET-MAD, first guess at the structure, which DFT may not use (168 atoms): 5.6 min on 4 vCPUs (AMD EPYC).", "RPBE single point, 3 runs (168 atoms): from 65 s (8 k-points, spin-polarised) to 2.2 min (32 k-points) on 16 vCPUs, summing to 5.3 min.", "RPBE relaxation, 2 runs (168 atoms): 84 s (6 k-points, 10 steps) and 85 s (8 k-points, 7 steps) on 16 vCPUs (Intel Xeon).", "RPBE single point with band energies, 2 runs (168 atoms, 8 k-points): 46 s (bands at 7 k-points) and 2.9 min (bands at 36 k-points) on 16 vCPUs.", "Together these used 3.5 vCPU-hours."]}}